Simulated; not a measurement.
{"formula": "Rb2SiOS2", "space_group": "C2/m", "property": "orbital make-up of the electronic states", "method": {"name": "r²SCAN+rVV10, with Löwdin's projections of the states", "program": "our DFT code", "known_error": "In our tests on 61 crystals, our DFT code and VASP agreed within 0.05 eV on a centre and 1 point on a share nine times in ten, but another choice of orbitals often changes a share by 10 to 60% of itself, and typically moves a centre by 0.1 eV, or by 0.3 for an early metal's d and 0.7 for a metal's p."}, "notes": ["Our DFT code projects the states on free atoms' orbitals, made orthogonal by Löwdin's method, and our own script averages over energy, so counts and shares are approximate.", "A shell's centre is the mean energy of the middle 80% of its filled states, over all its element's atoms, and its marks are the means around their 10% and 90% points. Its count includes its share of the bonds, so a formally empty shell has one too.", "Energies are from the valence-band top, and states are counted down to −12 eV, or −17 for Rb 4p. A shell may have gaps between its marks, so its centre is a mean and needn't be a level. Weight in a distant band can pull a mark far out, and the centre too.", "The shares of the highest filled and the lowest empty state are means over any states that are degenerate with them. Those within 0.3 eV can differ, since a flatter band nearby can outweigh that state.", "These states are calculated without spin–orbit coupling, which would split Rb 4p.", "The remaining notes are on the crystal's structure and ground state.", "The gap in r²SCAN+rVV10 is typically 20 to 30% too narrow, by our tests."], "caution": "Some of these results are doubtful; see the notes after them.", "values": {"filled_shells": {"Rb 4p": {"electrons_per_atom": 6.0, "centre_eV": -9.85, "lower_mark_eV": -10.1, "upper_mark_eV": -9.7}, "Si 3p": {"electrons_per_atom": 1.5, "centre_eV": -5.24, "lower_mark_eV": -11.5, "upper_mark_eV": -1.3}, "O 2p": {"electrons_per_atom": 5.1, "centre_eV": -4.01, "lower_mark_eV": -6.6, "upper_mark_eV": -1.8}, "S 3p": {"electrons_per_atom": 5.0, "centre_eV": -1.07, "lower_mark_eV": -3.6, "upper_mark_eV": -0.1}}, "shares_within_0.3_eV_of_the_valence_band_top_percent": {"S 3p": 92, "O 2p": 4, "the rest": 4}, "shares_within_0.3_eV_of_the_conduction_band_bottom_percent": {"S 3p": 5, "the rest": 95}, "shares_of_the_highest_filled_state_percent": {"S 3p": 91, "O 2p": 7, "the rest": 2}, "shares_of_the_lowest_empty_state_percent": {"S 3p": 3, "the rest": 97}}, "structure": {"cell": {"a": 13.366, "b": 6.597, "c": 9.379, "beta": 129.75}, "sites": [["Rb", "4i", 0.0683, 0, 0.3239], ["Rb", "4i", 0.2966, 0, 0.1956], ["Si", "4i", 0.3976, 0, 0.8409], ["O", "4g", 0, 0.3188, 0], ["S", "4i", 0.2177, 0, 0.7775], ["S", "4i", 0.3928, 0, 0.6161]], "relaxed_in": "r²SCAN+rVV10", "starting_structure": "a calculated one, made by putting other elements into a structure from the Materials Project or the Crystallography Open Database and relaxing it with the learned potential PET-OMat"}, "ground_state": {"method": "r²SCAN+rVV10", "program": "our DFT code", "energy_above_hull_meV_per_atom": 50, "magnetic_order": "none"}, "notes_on_the_results": {"notes": ["What a shell has below the lowest energy that is counted, as in the 2s bands of N, O and F, is left out, so its count can be short. That limit may run through a band here, so the marks and centres of Si 3p may depend on it.", "The highest energy at which Rb 4p holds most of the states is −9.56 eV, and the next band begins 2.55 eV above that.", "The rest of the states lies in shells that aren't named, such as most elements' outer s, or in no orbital, as between the atoms. At the conduction-band bottom it is so large that the named shells are a poor description. Most metals' empty p shells aren't projected on, so their neighbours' counts and shares take in part of that weight."]}, "run_times": {"this_property": ["Our DFT code, r²SCAN+rVV10 single point with density of states (12 atoms, 5×5×5 k-mesh, 10×10×10 k-mesh for the density of states): 32 s on 16 vCPUs (Intel Xeon)."]}}